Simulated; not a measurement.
{"formula": "BaPb2MnBr8", "space_group": "P2/m", "property": "refractive index and optical absorption", "method": {"name": "r²SCAN+U+rVV10 by independent particles, moved to HSE06's gap, without excitons, local fields, phonons or spin–orbit coupling", "program": "dft", "known_error": "We have no test on magnets, and in our tests on 54 other crystals with direct gaps over 1.2 eV, it missed the refractive index measured below the gap by 3% on average."}, "notes": ["In a magnet one shift for all transitions is crude, and those within an ion's own shell, which colour many such crystals, are missing. If p, d or f levels of Pb form a band edge, spin–orbit coupling mixes them, which can brighten a weak or forbidden transition, though not one that parity forbids, and can shrink the spread between polarisations.", "Spin–orbit coupling, which is left out, narrows the band gap by an estimated 0.63 eV, and may move the onsets by as much. A solar cell's efficiency could be far from this one.", "The onsets share the error of HSE06's gap. In our tests on 44 magnetic insulators of 3d metals, HSE06 missed the measured gap, mostly an edge of absorption, by 0.7 eV on average, and was usually too wide.", "The remaining notes are on the crystal's structure and ground state.", "In our tests on five chlorides and bromides, the gap in r²SCAN with a U was up to 1.5 eV too narrow.", "With spin–orbit coupling a gap in r²SCAN+U+rVV10 is usually too narrow, so it needn't be nearer the real one than the gap without.", "r²SCAN+U+rVV10 can choose the wrong magnetic order, or give one to a crystal that really has none."], "values": {"refractive_index_at_long_wavelengths": 2.03, "electronic_permittivity": 4.12, "refractive_index_at_589_nm": 2.11, "refractive_index_at_589_nm_by_polarisation": {"at 35° from c": 2.08, "at 35° from a": 2.12, "along b": 2.13}, "birefringence_at_long_wavelengths": 0.041, "birefringence_at_589_nm": 0.043, "abbe_number": 17, "onset_of_direct_absorption_at_1_per_μm_eV": 4.03, "onset_above_band_gap_eV": 0.28, "onset_of_direct_absorption_at_10_per_μm_eV": 4.4, "direct_absorption_at_589_nm_per_μm": 0, "efficiency_of_an_ideal_solar_cell_0.5_μm_thick_by_direct_absorption_percent": 0.0}, "structure": {"cell": {"a": 6.712, "b": 8.98, "c": 6.945, "beta": 90.67}, "sites": [["Ba", "1a", 0, 0, 0], ["Pb", "2l", 0.5, 0.2679, 0.5], ["Mn", "1b", 0, 0.5, 0], ["Br", "2m", 0.2566, 0, 0.6213], ["Br", "2n", 0.2252, 0.5, 0.6696], ["Br", "4o", 0.2426, 0.2873, 0.1408]], "relaxed_in": "r²SCAN+U+rVV10 (U = 1.7 eV on Mn)", "starting_structure": "a calculated one from the Alexandria database"}, "ground_state": {"method": "r²SCAN+U+rVV10", "program": "dft", "energy_above_hull_meV_per_atom": 83, "magnetic_order": "antiferromagnetic"}, "notes_on_the_results": {"notes": ["Every transition is moved up by 0.48 eV, which makes the least direct gap 3.75 eV, as in HSE06. That is also its band gap.", "The transition across r²SCAN+U+rVV10's least direct gap is forbidden or nearly so: its Kane energy 2|p|²/m is under 0.01 eV. The first transition at that point whose mean Kane energy is 1 eV or more lies 0.77 eV higher.", "Some polarisation reaches 1 per μm at 4.00 eV, and at 4.20 eV all of them do, a spread of 0.20 eV. The first polarisation lies at 24° from c and the last at 16° from a, 83° apart.", "Up to 11 eV, the mean ε₂, smoothed by 0.1 eV, has peaks of 7.2 at 5.6 eV and 3.6 at 9.8 eV."]}, "run_times": {"this_property": ["HSE06 single point with band energies (24 atoms, 8 k-points, bands at 5 k-points, spin-polarised): 53 s on 32 vCPUs (Intel Xeon).", "PBEsol+U single point (24 atoms, 5 k-points, spin-polarised): 13 s on 4 vCPUs (Intel Xeon).", "HSE06 single point (24 atoms, 8 k-points, spin-polarised): 29 s on 32 vCPUs (Intel Xeon).", "r²SCAN+U+rVV10 single point with independent-particle optics (24 atoms, 54 k-points, 271 bands, k·p interpolation between the k-points, spin-polarised): 4.1 min on 16 vCPUs (Intel Xeon).", "r²SCAN+U+rVV10 single point with independent-particle optics (24 atoms, 54 k-points, 1 k-point for the optics, 77 empty bands, spin-polarised): 89 s on 16 vCPUs (Intel Xeon).", "Together these used 2.2 vCPU-hours."]}}